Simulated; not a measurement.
{"formula": "Ca2Pd5Sn", "space_group": "I4mm", "property": "optical response and colour of a metal", "method": {"name": "r²SCAN", "program": "dft", "known_error": "In our tests on 21 metals, its reflectance near 633 nm missed the measured one by 4 percentage points in the median, but by 19 to 28 in copper, TiN and AuAl₂, and in an earlier test by 38 in VN."}, "notes": ["The spectrum is that of independent particles, without local fields or spin–orbit coupling. The free electrons' damping isn't calculated, but taken as 0.1 eV. The transitions between bands are smeared by 0.1 eV, and their lifetimes, which would smooth peaks and dips, are left out.", "A reflectance is a flat surface's at normal incidence, and the colour is that of its mirror reflection in daylight. They and ε are means over polarisations. The film is free-standing and has that mean ε, and the sunlight is AM1.5G. The sphere is far smaller than the wavelength, and a value for a range is a mean over photon energy.", "The lowest plasmon is taken as the first energy at which ε₁ rises through zero with an ε₂ under 2, or under 5 if that zero is sharp. The strongest peak of energy loss can lie far higher. Over 8 eV ε₁ often grazes zero, so the plasmon can be many eV wide, and another zero could have counted. Its energy hasn't been tested against measurement."], "structure": {"cell": {"a": 6.352, "c": 7.152}, "sites": [["Ca", "4b", 0, 0.5, 0], ["Pd", "2a", 0, 0, 0.0284], ["Pd", "8c", 0.2236, 0.2236, 0.7447], ["Sn", "2a", 0, 0, 0.4278]], "relaxed_in": "r²SCAN", "starting_structure": "a calculated one from the Alexandria database"}, "values": {"unscreened_plasma_energy_of_free_electrons_eV": 2.48, "least_unscreened_plasma_energy_over_polarisations_eV": 1.65, "polarisation_of_plasmon_and_onset": "across c", "lowest_plasmon_eV": 11.08, "interband_onset_eV": null, "reflectance_percent": {"450 nm": 49, "550 nm": 51, "633 nm": 59, "650 nm": 60}, "permittivity_at_633_nm": {"ε1": -8.0, "ε2": 18}, "interband_ε2": {"0.5 eV": 45, "0.75 eV": 65, "1 eV": 45, "1.25 eV": 28, "1.5 eV": 30, "2 eV": 16, "3 eV": 12, "5 eV": 5.9}, "plasmonic_quality_−ε1/ε2_at_633_nm": 0.44, "colour_CIELAB": {"L*": 78, "a*": 4, "b*": 4, "C*": 5}, "sunlight_absorbed_by_an_opaque_piece_percent": 42, "daylight_through_a_10_nm_film_percent": 31, "width_of_hyperbolic_range_eV": 0.0, "absorption_of_a_small_sphere_in_water_um2_per_um3": {"400 to 700 nm": 18, "700 to 1350 nm": 5.0}, "mean_interband_ε2_from_800_to_2500_nm": 43}, "ground_state": {"method": "r²SCAN", "program": "dft", "energy_above_hull_meV_per_atom": 71, "magnetic_order": "none"}, "notes_on_the_results": {"notes": ["The free electrons' plasma energy is 2.48 eV (2.8 across c and 1.7 along c). The plasmon is given for light polarised across c, where the crystal conducts best. That polarisation's ε₁ first rises through zero at 0.38 eV, but with an ε₂ of 65 that is too damped to count as a plasmon. The lowest zero that is sharp, or has little loss, is the plasmon at 11.08 eV.", "Up to 8 eV, the mean ε₂ of the transitions between bands has a local peak of 65 at 0.8 eV. For light polarised across c, the ε₂ of the transitions between bands is already over 1 at 0.3 eV, the lowest energy that is looked at, so no onset is given. A clear window, in which it stays under 1 just above the plasmon, is looked for only where the plasmon lies under 5 eV.", "At 633 nm, by axis, ε is −2.9 + 14i across c and −18 + 26i along c. Depending on the polarisation, it reflects 53% across c and 73% along c, a contrast of 20 points.", "The absorption of a small sphere of it in water has no strong, clear peak between 0.5 and 5 eV, but rises to 78 μm² per μm³ by 5 eV. The sphere's plasmon needs ε₁ near −3.5 and a small ε₂.", "From 2.16 eV to 2.91 eV, ε₁ is negative for one polarisation and positive for another, and that is the widest of several such stretches. But to count as hyperbolic it has to be larger in size than ε₂ in both, and no such range is 0.05 eV wide. Within that stretch it comes nearest at 2.36 eV, where ε is 1.9 + 13i across c and −9.0 + 13i along c."]}, "run_times": {"this_property": ["r²SCAN single point with independent-particle optics (8 atoms, 432 k-points, 142 bands, k·p interpolation between the k-points): 2.5 min on 4 vCPUs (AMD EPYC)."]}}